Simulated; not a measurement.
{"series": "AlH(iPr-amd)* → AlH* + iPr-amd* (iPr-amd is N,N'-diisopropylacetamidinate, C8H17N2), on the clean faces of conductors", "what_changes": "the face", "about": "These values are gathered from the members' own records, and the series may have further members that aren't given here. A pair of members is compared in the methods that have both. The methods disagree on it if two put it in opposite orders, each by more than any stated margin, and it's otherwise too close to tell if one is within that margin. Signs are counted likewise. A percentage is null where the mean size is within the margin. Agreement between methods doesn't show that they're right.", "quantities": [{"quantity": "the reaction's energy, in eV", "methods_and_checks": ["Plane-wave PAW DFT. rev-vdW-DF2 made the structures and vibrations, from starts that learned potentials proposed, and r²SCAN+rVV10, optB88-vdW and RPBE are single points on those structures. optB88-vdW is close kin to rev-vdW-DF2, so their agreement shows little, and RPBE has no dispersion, so it binds large fragments too weakly. A star marks what is adsorbed. Each fragment is alone in its cell on a clean face, where a film that grows is crowded and rough. Energies are electronic, with no zero-point energy unless they say so. Against 9 binding energies of H, O and small molecules on Ru, Rh and Ir, derived from measurements, the mean absolute error was 0.33 eV (29% of the mean size) in rev-vdW-DF2, 0.49 (43%) in r²SCAN+rVV10, 0.33 (29%) in optB88-vdW and 0.29 (25%) in RPBE. In rev-vdW-DF2, all of them were too strong. RPBE's error is mostly that of NH₃ and two alkanes, which it binds too weakly or not at all. In rev-vdW-DF2, 7 differences between them of over 0.2 eV (0.61 on average) were 25% off, and 100% had the right sign. So rev-vdW-DF2 missed our pass mark (0.2 eV and 25%, with differences under 50% off and 85% right in sign). Trends between faces are barely tested. No measured case had a halogen, a precursor or a large ligand, or was on Mo or a compound. In all 26 whole reactions that were checked against tabulated enthalpies (of metal halides, carbonyls and RuO₄), all four methods put the way from the gaseous precursor to the film too far uphill, by a mean 1.6 to 1.9 eV a molecule (47% to 57% of the mean size). Their spread doesn't show this error, and how it's shared among the steps is unknown."], "members": [{"member": "Co(0001)", "rev-vdW-DF2": 0.11, "r²SCAN+rVV10": 0.0, "optB88-vdW": 0.14, "RPBE": 0.16}, {"member": "CoAl(110)", "rev-vdW-DF2": 1.1, "r²SCAN+rVV10": 1.15, "optB88-vdW": 1.18, "RPBE": 2.16}, {"member": "Cu(111)", "rev-vdW-DF2": 1.48, "r²SCAN+rVV10": 1.47, "optB88-vdW": 1.49, "RPBE": 2.02}, {"member": "NiAl(100)", "rev-vdW-DF2": -0.34, "r²SCAN+rVV10": -0.32, "optB88-vdW": -0.31, "RPBE": -0.94}, {"member": "NiAl(110)", "rev-vdW-DF2": 0.9, "r²SCAN+rVV10": 1.04, "optB88-vdW": 0.86, "RPBE": 1.54}, {"member": "Ni₂Al₃(10-11)", "rev-vdW-DF2": -0.08, "r²SCAN+rVV10": -0.12, "optB88-vdW": -0.05, "RPBE": -0.63}, {"member": "η₂-CuAl(001)", "rev-vdW-DF2": 0.08, "r²SCAN+rVV10": 0.17, "optB88-vdW": 0.11, "RPBE": -0.37}, {"member": "θ-CuAl₂(001)", "rev-vdW-DF2": -0.01, "r²SCAN+rVV10": -0.07, "optB88-vdW": 0.09, "RPBE": -0.45}, {"member": "θ-CuAl₂(101)", "rev-vdW-DF2": 0.41, "r²SCAN+rVV10": 0.32, "optB88-vdW": 0.48, "RPBE": 0.95}], "agreement": {"margin": 0.05, "all methods but RPBE": {"on_each_member's_sign": {"agree": 6, "disagree": 1, "too_close_to_tell": 2}, "on_each_pair's_order": {"agree": 32, "disagree": 0, "too_close_to_tell": 4}}, "all methods": {"on_each_member's_sign": {"agree": 5, "disagree": 2, "too_close_to_tell": 2}, "on_each_pair's_order": {"agree": 31, "disagree": 2, "too_close_to_tell": 3}}, "r²SCAN+rVV10 against rev-vdW-DF2": {"on_each_member's_sign": {"agree": 7, "disagree": 0, "too_close_to_tell": 2}, "on_each_pair's_order": {"agree": 34, "disagree": 0, "too_close_to_tell": 2}, "mean_difference": -0.00111, "mean_absolute_difference_as_percent_of_the_mean_size": 13.5, "mean_absolute_difference_in_changes_between_members_as_percent_of_their_mean_size": 14.0}, "optB88-vdW against rev-vdW-DF2": {"on_each_member's_sign": {"agree": 7, "disagree": 0, "too_close_to_tell": 2}, "on_each_pair's_order": {"agree": 33, "disagree": 0, "too_close_to_tell": 3}, "mean_difference": 0.0378, "mean_absolute_difference_as_percent_of_the_mean_size": 9.3, "mean_absolute_difference_in_changes_between_members_as_percent_of_their_mean_size": 6.6}, "RPBE against rev-vdW-DF2": {"on_each_member's_sign": {"agree": 7, "disagree": 1, "too_close_to_tell": 1}, "on_each_pair's_order": {"agree": 34, "disagree": 1, "too_close_to_tell": 1}, "mean_difference": 0.0878, "mean_absolute_difference_as_percent_of_the_mean_size": 108.0, "mean_absolute_difference_in_changes_between_members_as_percent_of_their_mean_size": 101.5}}}, {"quantity": "the barrier, as the rise from the reactants to the highest of them, the top and the products, in eV", "methods_and_checks": ["Plane-wave PAW DFT. rev-vdW-DF2 made the structures and vibrations, from starts that learned potentials proposed, and r²SCAN+rVV10, optB88-vdW and RPBE are single points on those structures. optB88-vdW is close kin to rev-vdW-DF2, so their agreement shows little, and RPBE has no dispersion, so it binds large fragments too weakly. A star marks what is adsorbed. Each fragment is alone in its cell on a clean face, where a film that grows is crowded and rough. Energies are electronic, with no zero-point energy unless they say so. Against 15 barriers of small molecules on Ru, Rh, Ir and NiAl, derived from measurements (three are those of functionals that match molecular beams, one of them RPBE), the mean absolute error was 0.41 eV (46% of the mean size) in rev-vdW-DF2, 0.50 (55%) in r²SCAN+rVV10, 0.35 (39%) in optB88-vdW and 0.16 (18%) in RPBE. On average rev-vdW-DF2 put the 7 from the gas 0.56 eV (77%) too low, the 5 splittings on the surface 0.29 eV (31%) too low and the 3 recombinations 0.28 eV (22%) too high. In rev-vdW-DF2, 29 differences between them of over 0.2 eV (0.87 on average) were 58% off, and 86% had the right sign. So rev-vdW-DF2 missed our pass mark (0.2 eV and 25%, with differences under 50% off and 85% right in sign). RPBE met it. Trends between faces are barely tested. No measured case had a halogen, a precursor or a large ligand, or was on Mo or a silicide. In all 26 whole reactions that were checked against tabulated enthalpies (of metal halides, carbonyls and RuO₄), all four methods put the way from the gaseous precursor to the film too far uphill, by a mean 1.6 to 1.9 eV a molecule (47% to 57% of the mean size). Their spread doesn't show this error, and how it's shared among the steps is unknown."], "members": [{"member": "Co(0001)", "note": "The top changes the cell's moment by -1.9 μB in rev-vdW-DF2, but by +0.4 in r²SCAN+rVV10, so their magnetic states may differ.", "rev-vdW-DF2": 0.65, "r²SCAN+rVV10": 0.62, "optB88-vdW": 0.73, "RPBE": 1.07}, {"member": "CoAl(110)", "rev-vdW-DF2": 2.41, "r²SCAN+rVV10": 2.54, "optB88-vdW": 2.49, "RPBE": 3.37}, {"member": "Cu(111)", "rev-vdW-DF2": 1.58, "r²SCAN+rVV10": 1.58, "optB88-vdW": 1.59, "RPBE": 2.25}, {"member": "NiAl(100)", "rev-vdW-DF2": 0.83, "r²SCAN+rVV10": 0.93, "optB88-vdW": 0.89, "RPBE": 0.45}, {"member": "NiAl(110)", "note": "On a rigid slab the saddle has no imaginary mode, so its lowest one is left out of the rates.", "rev-vdW-DF2": 1.86, "r²SCAN+rVV10": 2.11, "optB88-vdW": 1.78, "RPBE": 2.51}, {"member": "Ni₂Al₃(10-11)", "r²SCAN+rVV10": 1.42, "optB88-vdW": 1.32, "RPBE": 1.13}, {"member": "η₂-CuAl(001)", "rev-vdW-DF2": 0.95, "r²SCAN+rVV10": 1.09, "optB88-vdW": 1.01, "RPBE": 0.76}, {"member": "θ-CuAl₂(001)", "note": "On a rigid slab the saddle has no imaginary mode, so its lowest one is left out of the rates.", "r²SCAN+rVV10": 1.04, "optB88-vdW": 1.18, "RPBE": 1.17}, {"member": "θ-CuAl₂(101)", "rev-vdW-DF2": 0.82, "r²SCAN+rVV10": 0.85, "optB88-vdW": 0.8, "RPBE": 1.49}]}]}